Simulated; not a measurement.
{"material": "amorphous Al₀.₉Ca₀.₁O₁.₄₅ on GaN", "family": "amorphous insulators on GaN and silicon carbide", "design": {"channel": "GaN", "host": "Al", "guest": "Ca", "share": 0.1, "nitrogen": 0}, "what": "one cell of amorphous Al₀.₉Ca₀.₁O₁.₄₅", "formula": "Al46Ca5O74", "method": "Quenched from the melt with the learned potential PET-MAD, which also gave the vibrations, and relaxed with its cell in r²SCAN (our DFT code). The gap with vibrations is from one snapshot, so its difference from the gap at rest is noisy. A gap is at Γ. It passes over one filled level for every 20 anions, and up to as many empty ones that are spread over fewer than ten atoms. Our DFT code is version 0.2.0, and VASP is version 6.6.1, in our patched build r10. PET-MAD gives forces in two ways, as the gradient of its energy and by a quicker direct prediction, which needn't agree with it. This cell was quenched with the gradient, and the glasses in the method's own check against measurements with the direct forces. The optical permittivity is from r²SCAN in VASP.", "check_against_measurements": {"summary": "Barriers for holes were compared with 18 photoemission values from three groups, mostly of simple oxides on GaN. A change of insulator within one group's values was 0.63 eV off, against 1.03 eV for predicting no change, but among the metal oxides alone it was hardly better than predicting no change. Barriers for electrons failed the same check (1.6 eV off, no better than no change), and oxynitrides, the interface's own dipole and the other properties are unchecked.", "properties": {"barrier for holes": {"bar": "missed, with an error in a change of 0.63 eV, where 0.5 was allowed and predicting no change gives 1.03", "least_change_taken_as_resolved": "0.65 eV"}}, "failed": {"barrier for electrons": "an error in a change of 1.63 eV, against a bar of 0.50 and 1.60 for predicting no change"}}, "known_limit": "Against 12 measured cases on GaN and SiC, ten of this method's conduction edges were within about 0.8 eV, as often high as low. MgO's was about 3 eV too low, and that of an oxide of Al and Ti 1.5 eV too high. So a change in the barrier for electrons between insulators was no better than predicting none.", "caveats": ["By our own rule, a cell is partly crystallised if its cations' strongest Bragg peak is over half a perfect crystal's. Glassy ones have 0.15 to 0.4 of it, and some lie between.", "The hybrid's gaps of these glasses can miss those of real films by about 2 eV either way. Silica's is 9.9 eV against a measured 8.9 (Afanas'ev and Stesmans, 2000), and MgO's barriers on GaN are 2.3 eV for holes and 0.1 for electrons, against a measured 1.2 and 2.8 (Supardan and colleagues, 2019)."], "quench_ps": 14.4, "partly_crystallised": false, "density_g_cm3": 2.934, "optical_permittivity_zz": 2.699, "gap_ev": {"r2scan": 4.423, "hse06": 5.483, "dielectric_dependent_pbe0": 7.413, "dielectric_dependent_pbe0_with_vibrations": 7.189}, "cations": {"Al": {"anions_around": 4.326, "median_bond_angstrom": 1.788}, "Ca": {"anions_around": 6.0, "median_bond_angstrom": 2.383}}, "largest_force_left_ev_angstrom": 0.061, "structure_from_learned_potential": {"lattice_angstrom": [[11.421, 0.0, 0.0], [0.0, 11.421, 0.0], [0.0, 0.0, 11.421]], "sites_fractional": [["Al", 0.6326, 0.6817, 0.2846], ["O", 0.3066, 0.2226, 0.2035], ["O", 0.1311, 0.0996, 0.3524], ["O", 0.1429, 0.1341, 0.5946], ["Al", 0.0328, 0.0947, 0.9051], ["Al", 0.9111, 0.3684, 0.8917], ["O", 0.7396, 0.1639, 0.5627], ["Al", 0.4372, 0.8943, 0.6559], ["Al", 0.7996, 0.0552, 0.4722], ["Al", 0.8279, 0.1982, 0.7006], ["Al", 0.5886, 0.1372, 0.8934], ["O", 0.6983, 0.1226, 0.7736], ["O", 0.8122, 0.3418, 0.7782], ["O", 0.8678, 0.7376, 0.3083], ["O", 0.645, 0.9958, 0.9326], ["Al", 0.4855, 0.6784, 0.0788], ["Al", 0.3331, 0.7289, 0.8803], ["O", 0.3629, 0.6554, 0.4336], ["Al", 0.1708, 0.1581, 0.2065], ["Al", 0.9829, 0.6241, 0.5721], ["O", 0.7513, 0.9167, 0.5177], ["Al", 0.6677, 0.161, 0.2738], ["O", 0.4718, 0.4367, 0.3344], ["O", 0.3188, 0.7816, 0.6532], ["O", 0.1716, 0.0369, 0.1096], ["O", 0.1877, 0.1203, 0.854], ["O", 0.7466, 0.155, 0.1397], ["Ca", 0.9984, 0.8837, 0.3788], ["O", 0.5787, 0.8833, 0.7316], ["O", 0.0013, 0.4855, 0.923], ["Ca", 0.098, 0.4376, 0.2698], ["O", 0.5649, 0.0667, 0.3303], ["O", 0.4946, 0.6403, 0.2262], ["Al", 0.8578, 0.5842, 0.3223], ["O", 0.664, 0.56, 0.7666], ["O", 0.7099, 0.69, 0.1468], ["O", 0.3471, 0.5161, 0.6384], ["O", 0.0319, 0.3301, 0.4244], ["O", 0.9535, 0.0444, 0.5132], ["Al", 0.6153, 0.4076, 0.2856], ["Al", 0.6142, 0.7193, 0.7424], ["O", 0.0386, 0.9327, 0.9319], ["O", 0.702, 0.5539, 0.3414], ["Al", 0.8371, 0.8303, 0.6139], ["Al", 0.9248, 0.3949, 0.529], ["Al", 0.5366, 0.5342, 0.8559], ["Ca", 0.3402, 0.9202, 0.1106], ["Al", 0.6957, 0.2893, 0.0804], ["Al", 0.2191, 0.6609, 0.1318], ["Al", 0.8437, 0.0341, 0.1586], ["O", 0.3399, 0.6821, 0.0337], ["O", 0.176, 0.8915, 0.4752], ["O", 0.8456, 0.3245, 0.0249], ["O", 0.528, 0.7085, 0.6046], ["O", 0.6075, 0.2694, 0.9601], ["O", 0.9429, 0.0954, 0.0436], ["Al", 0.4996, 0.9367, 0.368], ["O", 0.1339, 0.6465, 0.6107], ["O", 0.4652, 0.411, 0.8198], ["Al", 0.6513, 0.8683, 0.0137], ["Al", 0.0768, 0.9171, 0.0869], ["O", 0.7045, 0.7732, 0.8934], ["O", 0.5606, 0.5619, 0.0067], ["O", 0.1231, 0.5682, 0.0615], ["O", 0.8421, 0.9133, 0.7448], ["Al", 0.7745, 0.4733, 0.6964], ["Al", 0.7015, 0.5543, 0.071], ["O", 0.601, 0.806, 0.3666], ["Al", 0.3905, 0.5656, 0.3187], ["Al", 0.849, 0.7907, 0.1648], ["O", 0.9222, 0.7252, 0.0417], ["O", 0.3154, 0.8822, 0.8966], ["O", 0.3575, 0.9398, 0.3083], ["O", 0.0635, 0.2664, 0.1768], ["Al", 0.6588, 0.2931, 0.5265], ["O", 0.9513, 0.1014, 0.7671], ["Al", 0.984, 0.8614, 0.8089], ["O", 0.2577, 0.564, 0.2434], ["Al", 0.2528, 0.0056, 0.4032], ["Al", 0.4196, 0.3751, 0.6805], ["O", 0.3542, 0.0188, 0.7002], ["Al", 0.0463, 0.1862, 0.477], ["Ca", 0.4118, 0.2859, 0.0403], ["O", 0.1682, 0.8041, 0.1387], ["O", 0.6954, 0.4306, 0.1535], ["Al", 0.2966, 0.1386, 0.6177], ["O", 0.1475, 0.4204, 0.7631], ["Al", 0.1975, 0.284, 0.8284], ["Al", 0.0339, 0.0436, 0.6499], ["O", 0.5017, 0.9191, 0.5209], ["Al", 0.1589, 0.4922, 0.9237], ["O", 0.7589, 0.4061, 0.5581], ["Al", 0.9647, 0.5692, 0.053], ["O", 0.4752, 0.6784, 0.8287], ["O", 0.9469, 0.5402, 0.4426], ["O", 0.9414, 0.2554, 0.6002], ["O", 0.2277, 0.6183, 0.8411], ["Al", 0.3904, 0.6546, 0.5767], ["O", 0.5187, 0.8264, 0.07], ["O", 0.9212, 0.5124, 0.6566], ["Al", 0.6238, 0.8123, 0.5245], ["O", 0.8082, 0.0692, 0.3205], ["O", 0.7571, 0.9083, 0.1169], ["O", 0.5675, 0.2678, 0.1927], ["O", 0.9569, 0.9179, 0.1867], ["Al", 0.3199, 0.0308, 0.8526], ["O", 0.8085, 0.5545, 0.9653], ["O", 0.5186, 0.3165, 0.5797], ["O", 0.9408, 0.7178, 0.8015], ["Al", 0.9682, 0.2441, 0.0655], ["O", 0.673, 0.2887, 0.3739], ["O", 0.3103, 0.2644, 0.7061], ["Al", 0.7, 0.9665, 0.7896], ["O", 0.3391, 0.1117, 0.476], ["Ca", 0.4313, 0.2349, 0.3486], ["O", 0.2446, 0.3645, 0.9537], ["O", 0.7282, 0.7292, 0.6262], ["Al", 0.169, 0.8056, 0.6012], ["O", 0.0858, 0.9033, 0.6978], ["Al", 0.2091, 0.545, 0.7042], ["Al", 0.8377, 0.695, 0.9092], ["O", 0.9606, 0.7736, 0.5474], ["O", 0.0279, 0.2585, 0.9142], ["O", 0.9293, 0.5268, 0.1974], ["O", 0.4341, 0.1129, 0.9153]]}, "structure_after_r2scan": {"lattice_angstrom": [[11.333, 0.154, 0.374], [0.154, 11.214, -0.135], [0.374, -0.135, 11.707]], "sites_fractional": [["Al", 0.6315, 0.6793, 0.2757], ["O", 0.2832, 0.2518, 0.2177], ["O", 0.1327, 0.095, 0.3518], ["O", 0.1409, 0.1269, 0.5935], ["Al", 0.0254, 0.0951, 0.8968], ["Al", 0.8922, 0.3888, 0.9024], ["O", 0.7373, 0.1661, 0.5657], ["Al", 0.4398, 0.8935, 0.657], ["Al", 0.8016, 0.0562, 0.4709], ["Al", 0.8233, 0.1956, 0.7033], ["Al", 0.5838, 0.1385, 0.8948], ["O", 0.6965, 0.1127, 0.7764], ["O", 0.8124, 0.343, 0.7825], ["O", 0.8682, 0.7357, 0.3019], ["O", 0.6378, 0.9983, 0.9399], ["Al", 0.4882, 0.6822, 0.081], ["Al", 0.3349, 0.7299, 0.8829], ["O", 0.3454, 0.6627, 0.4401], ["Al", 0.1611, 0.1616, 0.21], ["Al", 0.988, 0.6217, 0.5676], ["O", 0.7524, 0.9149, 0.5079], ["Al", 0.6712, 0.1664, 0.2846], ["O", 0.4658, 0.4469, 0.3449], ["O", 0.3223, 0.7827, 0.6503], ["O", 0.1766, 0.0436, 0.1072], ["O", 0.1822, 0.1187, 0.8523], ["O", 0.7468, 0.1566, 0.1474], ["Ca", 0.0121, 0.8742, 0.3662], ["O", 0.5788, 0.8715, 0.7317], ["O", 0.0016, 0.4851, 0.9484], ["Ca", 0.1159, 0.4236, 0.2691], ["O", 0.568, 0.0753, 0.347], ["O", 0.4915, 0.6444, 0.2251], ["Al", 0.8589, 0.5814, 0.3274], ["O", 0.6634, 0.5613, 0.757], ["O", 0.7112, 0.684, 0.1395], ["O", 0.3455, 0.5157, 0.641], ["O", 0.047, 0.3275, 0.4288], ["O", 0.9541, 0.0367, 0.512], ["Al", 0.6126, 0.4138, 0.2923], ["Al", 0.607, 0.7055, 0.7139], ["O", 0.0383, 0.9285, 0.9246], ["O", 0.7001, 0.5562, 0.3403], ["Al", 0.8375, 0.8324, 0.6004], ["Al", 0.9287, 0.3926, 0.5267], ["Al", 0.5373, 0.5329, 0.8523], ["Ca", 0.3441, 0.926, 0.1091], ["Al", 0.6836, 0.2859, 0.0892], ["Al", 0.2252, 0.6672, 0.1337], ["Al", 0.8467, 0.0364, 0.1634], ["O", 0.3466, 0.6859, 0.0321], ["O", 0.1814, 0.8878, 0.47], ["O", 0.8327, 0.3236, 0.0277], ["O", 0.5333, 0.6951, 0.5833], ["O", 0.5972, 0.2668, 0.9745], ["O", 0.9462, 0.0937, 0.0423], ["Al", 0.5028, 0.9424, 0.3731], ["O", 0.1358, 0.6448, 0.6107], ["O", 0.4685, 0.4082, 0.8145], ["Al", 0.6585, 0.8755, 0.0234], ["Al", 0.0789, 0.9267, 0.0771], ["O", 0.7308, 0.7912, 0.906], ["O", 0.56, 0.5649, 0.9984], ["O", 0.14, 0.5681, 0.0654], ["O", 0.845, 0.9047, 0.7345], ["Al", 0.7813, 0.4701, 0.6972], ["Al", 0.6992, 0.5483, 0.0579], ["O", 0.6053, 0.8078, 0.3585], ["Al", 0.3838, 0.5767, 0.3219], ["Al", 0.848, 0.7905, 0.1652], ["O", 0.9217, 0.7098, 0.0458], ["O", 0.3166, 0.8853, 0.9001], ["O", 0.3678, 0.9449, 0.3044], ["O", 0.0463, 0.2624, 0.1769], ["Al", 0.661, 0.2975, 0.5255], ["O", 0.947, 0.0993, 0.7656], ["Al", 0.985, 0.8557, 0.803], ["O", 0.2567, 0.5757, 0.246], ["Al", 0.2555, 0.0054, 0.4031], ["Al", 0.4161, 0.3738, 0.6827], ["O", 0.3562, 0.0217, 0.7027], ["Al", 0.0487, 0.1816, 0.4811], ["Ca", 0.3965, 0.2892, 0.0435], ["O", 0.1672, 0.8118, 0.1383], ["O", 0.6788, 0.4368, 0.1521], ["Al", 0.2934, 0.136, 0.6195], ["O", 0.1435, 0.4283, 0.7747], ["Al", 0.186, 0.2834, 0.8321], ["Al", 0.0289, 0.0355, 0.6448], ["O", 0.5046, 0.9159, 0.5219], ["Al", 0.1607, 0.4946, 0.9245], ["O", 0.7622, 0.4069, 0.5618], ["Al", 0.9859, 0.5695, 0.0763], ["O", 0.4742, 0.6754, 0.8169], ["O", 0.9449, 0.5392, 0.4427], ["O", 0.9388, 0.2505, 0.5963], ["O", 0.2272, 0.6242, 0.8453], ["Al", 0.3907, 0.6495, 0.5725], ["O", 0.5224, 0.8302, 0.075], ["O", 0.9286, 0.5078, 0.6521], ["Al", 0.6301, 0.8074, 0.5102], ["O", 0.8129, 0.0757, 0.323], ["O", 0.7552, 0.9124, 0.1276], ["O", 0.5642, 0.2686, 0.2093], ["O", 0.9577, 0.9168, 0.1816], ["Al", 0.318, 0.0335, 0.8535], ["O", 0.7955, 0.5394, 0.9363], ["O", 0.5154, 0.3175, 0.575], ["O", 0.9562, 0.7075, 0.8055], ["Al", 0.962, 0.2483, 0.0619], ["O", 0.6821, 0.3001, 0.3754], ["O", 0.3029, 0.2653, 0.7059], ["Al", 0.6996, 0.9479, 0.8011], ["O", 0.339, 0.1097, 0.4772], ["Ca", 0.4204, 0.2439, 0.3535], ["O", 0.2412, 0.3608, 0.9515], ["O", 0.7328, 0.7249, 0.6097], ["Al", 0.1776, 0.8019, 0.592], ["O", 0.0873, 0.8979, 0.6909], ["Al", 0.204, 0.5515, 0.7105], ["Al", 0.8495, 0.6853, 0.9121], ["O", 0.9666, 0.7713, 0.5358], ["O", 0.0204, 0.2625, 0.9109], ["O", 0.9393, 0.5154, 0.2073], ["O", 0.4266, 0.1178, 0.9161]]}, "run_times": ["r²SCAN and HSE06 on the channel's crystal in our DFT code (4 atoms): 11 s on 16 vCPUs (Intel Xeon).", "melt and quench of the insulator on the channel with PET-MAD, 10 runs (302 atoms): 828 to 2,886 s each on 16 vCPUs (AMD EPYC, Intel Xeon).", "r²SCAN relaxation of the stack in our DFT code, 10 runs (392 atoms): 295 to 437 s each on 16 vCPUs (AMD EPYC, Intel Xeon).", "melt, quench and vibrations of the glass with PET-MAD, on its energy's gradient, 6 runs (125 atoms): 2,494 to 4,776 s each on 4 vCPUs (AMD EPYC, Intel Xeon).", "r²SCAN relaxation of the glass in our DFT code, 6 runs (125 atoms): 129 to 292 s each on 16 vCPUs (AMD EPYC, Intel Xeon).", "levels of the glass in our DFT code, once with HSE06 and twice with dielectric-dependent PBE0, 6 runs (125 atoms): 138 to 217 s each on 16 vCPUs (AMD EPYC)."]}